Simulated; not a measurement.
{"formula": "Fe2Ni6Ir", "space_group": "C2/m", "property": "plasma frequency and Fermi velocity", "method": {"name": "r²SCAN", "program": "The DFT code and BoltzTraP2 26.3.1", "known_error": "In our tests on 28 metals, its plasma frequencies missed the measured ones by 13% in the median and were mostly too high, most of all in the magnets Fe and FeSn, at 1.7 and 2.6 times the measured."}, "notes": ["BoltzTraP2 interpolated the bands from 1513 irreducible k-points. The sums over the Fermi surface are at 300 K, without spin–orbit coupling. The plasma frequency is Drude's, unscreened. All electrons are taken to have one mean free path λ, which isn't calculated. Correlations that make electrons heavier are left out.", "These are the figures of the magnetic order that is given, and can change much with that order.", "The remaining notes are on the crystal's structure and ground state.", "r²SCAN puts the magnetic metals Cr, Fe and Co too low in energy beside many of their compounds, so one that has been made can seem unstable, most of all where that element is among its competing phases.", "r²SCAN can give a metal moments that are too large, or that the real one lacks, and can choose the wrong order."], "structure": {"cell": {"a": 10.741, "b": 3.547, "c": 5.653, "beta": 108.43}, "sites": [["Fe", "4i", 0.4396, 0, 0.6627], ["Ni", "4i", 0.1122, 0, 0.6637], ["Ni", "4i", 0.2247, 0, 0.3341], ["Ni", "4i", 0.3286, 0, 0.9967], ["Ir", "2a", 0, 0, 0]], "relaxed_in": "r²SCAN", "starting_structure": "a calculated one from the Alexandria database"}, "values": {"plasma_frequency_eV": 4.39, "rms_fermi_velocity_1e5_m_per_s": 3.27, "resistivity_times_mean_free_path_1e-16_ohm_m2": 11.8, "lowest_plasma_frequency_eV": 3.84, "highest_plasma_frequency_eV": 4.64, "resistivity_times_mean_free_path_along_best_axis_1e-16_ohm_m2": 9.93, "resistivity_times_mean_free_path_along_worst_axis_1e-16_ohm_m2": 15.1, "spin_polarisation_of_current_percent": 68}, "ground_state": {"method": "r²SCAN", "program": "dft", "energy_above_hull_meV_per_atom": 53, "magnetic_order": "ferromagnetic"}, "notes_on_the_results": {"notes": ["The plasma frequency is 4.64 eV normal to the bc plane, 4.63 along b and 3.84 along c, with a root mean square of 4.39.", "The resistivity times λ is 9.93 × 10⁻¹⁶ Ω m² along b, 11.4 at 2° from the normal to the bc plane and 15.1 at 2° from c, with a harmonic mean of 11.8.", "The mean plasma frequency is 4.01 eV for the majority spin and 1.77 eV for the minority spin, which add in squares. In these sums the two spins have 0.16 and 0.62 states per eV and atom, with root-mean-square velocities of 6.61 and 1.48 × 10⁵ m/s. With one relaxation time, the current's spin polarisation is 68%, in favour of the majority spin."]}, "run_times": {"this_property": ["r²SCAN single point with band energies, 9 runs (9 atoms, 972 k-points, spin-polarised): from 31 s (bands at 221 k-points) to 49 s (bands at 320 k-points) on 16 vCPUs (AMD EPYC), summing to 5.9 min.", "BoltzTraP2, band interpolation and Boltzmann transport, 3 runs (9 atoms, 17 bands): from 20 s (558 irreducible k-points) to 29 s (1,513 irreducible k-points) on 4 vCPUs (AMD EPYC), summing to 75 s.", "Together these used 1.7 vCPU-hours."]}}